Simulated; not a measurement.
{"formula": "MgRh4Zn8", "space_group": "I4/mmm", "property": "optical response and colour of a metal", "method": {"name": "r²SCAN", "program": "dft", "known_error": "In our tests on 21 metals, its reflectance near 633 nm missed the measured one by 4 percentage points in the median, but by 19 to 28 in copper, TiN and AuAl₂, and in an earlier test by 38 in VN."}, "notes": ["The spectrum is that of independent particles, without local fields or spin–orbit coupling. The free electrons' damping isn't calculated, but taken as 0.1 eV. The transitions between bands are smeared by 0.1 eV, and their lifetimes, which would smooth peaks and dips, are left out.", "A reflectance is a flat surface's at normal incidence, and the colour is that of its mirror reflection in daylight. They and ε are means over polarisations. The film is free-standing and has that mean ε, and the sunlight is AM1.5G. The sphere is far smaller than the wavelength, and a value for a range is a mean over photon energy.", "The lowest plasmon is taken as the first energy at which ε₁ rises through zero with an ε₂ under 2, or under 5 if that zero is sharp. The strongest peak of energy loss can lie far higher. Over 8 eV ε₁ often grazes zero, so the plasmon can be many eV wide, and another zero could have counted. Its energy hasn't been tested against measurement."], "values": {"unscreened_plasma_energy_of_free_electrons_eV": 6.28, "least_unscreened_plasma_energy_over_polarisations_eV": 4.88, "polarisation_of_plasmon_and_onset": "across c", "lowest_plasmon_eV": 13.23, "interband_onset_eV": null, "reflectance_percent": {"450 nm": 42, "550 nm": 48, "633 nm": 56, "650 nm": 58}, "permittivity_at_633_nm": {"ε1": -4.3, "ε2": 8.5}, "interband_ε2": {"0.5 eV": 19, "0.75 eV": 17, "1 eV": 14, "1.25 eV": 11, "1.5 eV": 10, "2 eV": 8.0, "3 eV": 7.7, "5 eV": 8.6}, "plasmonic_quality_−ε1/ε2_at_633_nm": 0.51, "colour_CIELAB": {"L*": 75, "a*": 2, "b*": 7, "C*": 8}, "sunlight_absorbed_by_an_opaque_piece_percent": 37, "daylight_through_a_10_nm_film_percent": 44, "width_of_hyperbolic_range_eV": 0.0, "absorption_of_a_small_sphere_in_water_um2_per_um3": {"400 to 700 nm": 27, "700 to 1350 nm": 6.0}, "mean_interband_ε2_from_800_to_2500_nm": 14}, "structure": {"cell": {"a": 8.378, "c": 5.629}, "sites": [["Mg", "2a", 0, 0, 0], ["Rh", "8f", 0.25, 0.25, 0.25], ["Zn", "8i", 0.3173, 0, 0], ["Zn", "8j", 0.2679, 0.5, 0]], "relaxed_in": "r²SCAN", "starting_structure": "a guess, made by putting other elements into a known structure and scaling its cell"}, "ground_state": {"method": "r²SCAN", "program": "dft", "energy_above_hull_meV_per_atom": 67, "magnetic_order": "none"}, "notes_on_the_results": {"notes": ["The free electrons' plasma energy is 6.28 eV (6.9 across c and 4.9 along c). The plasmon is given for light polarised across c, where the crystal conducts best. That polarisation's ε₁ first rises through zero at 3.18 eV, but with an ε₂ of 6.3 that is too damped to count as a plasmon. The lowest zero that is sharp, or has little loss, is the plasmon at 13.23 eV.", "Up to 8 eV, the mean ε₂ of the transitions between bands has a local peak of 12 at 4.5 eV. For light polarised across c, the ε₂ of the transitions between bands is already over 1 at 0.3 eV, the lowest energy that is looked at, so no onset is given. A clear window, in which it stays under 1 just above the plasmon, is looked for only where the plasmon lies under 5 eV.", "At 633 nm, by axis, ε is −7.5 + 7.9i across c and 2.0 + 9.9i along c. Depending on the polarisation, it reflects 64% across c and 39% along c, a contrast of 25 points.", "Between 0.5 and 5 eV, a small sphere of it in water absorbs with its most prominent peak at 3.84 eV, where its cross-section for each volume is 35 μm² per μm³ and ε is 1.5 + 6.9i for the polarisation that absorbs most. By 5 eV that cross-section has risen further, to 63. The sphere's plasmon needs ε₁ near −3.5 and a small ε₂.", "From 1.49 eV to 3.17 eV, ε₁ is negative for one polarisation and positive for another, and that is the widest of several such stretches. But to count as hyperbolic it has to be larger in size than ε₂ in both, and no such range is 0.05 eV wide. Within that stretch it comes nearest at 2.25 eV, where ε is −4.6 + 8.5i across c and 4.9 + 9.2i along c."]}, "run_times": {"this_property": ["r²SCAN single point with independent-particle optics (13 atoms, 320 k-points, 80-point k-mesh for the optics, 171 bands, k·p interpolation between the k-points): 1.7 min on 4 vCPUs (AMD EPYC)."]}}